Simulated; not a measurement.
{"formula": "Ca2TeS", "space_group": "R-3m", "property": "orbital make-up of the electronic states", "method": {"name": "r²SCAN+rVV10, with Löwdin's projections of the states", "program": "our DFT code", "known_error": "In our tests on 61 crystals, our DFT code and VASP agreed within 0.05 eV on a centre and 1 point on a share nine times in ten, but another choice of orbitals often changes a share by 10 to 60% of itself, and typically moves a centre by 0.1 eV, or by 0.3 for an early metal's d and 0.7 for a metal's p."}, "notes": ["Our DFT code projects the states on free atoms' orbitals, made orthogonal by Löwdin's method, and our own script averages over energy, so counts and shares are approximate.", "A shell's centre is the mean energy of the middle 80% of its filled states, over all its element's atoms, and its marks are the means around their 10% and 90% points. Its count includes its share of the bonds, so a formally empty shell has one too.", "Energies are from the valence-band top, and states are counted down to −17 eV. A shell may have gaps between its marks, so its centre is a mean and needn't be a level. Weight in a distant band can pull a mark far out, and the centre too.", "The shares of the highest filled and the lowest empty state are means over any states that are degenerate with them. Those within 0.3 eV can differ, since a flatter band nearby can outweigh that state.", "The rest of the states lies in shells that aren't named, such as most elements' outer s, or in no orbital, as between the atoms. Most metals' empty p shells aren't projected on, so their neighbours' counts and shares take in part of that weight.", "The empty d shell of Ca is projected on for the shares, and not for the counts.", "The d shell of Ca is wide enough to take in part of the neighbours' states, so its weight in the filled states can be too high.", "These states are calculated without spin–orbit coupling, which would split Te 5p.", "The remaining notes are on the crystal's structure and ground state.", "The gap in r²SCAN+rVV10 is typically 20 to 30% too narrow, by our tests.", "With spin–orbit coupling a gap in r²SCAN+rVV10 is usually too narrow, so it needn't be nearer the real one than the gap without."], "values": {"filled_shells": {"Te 5s": {"electrons_per_atom": 1.8, "centre_eV": -10.17, "lower_mark_eV": -10.5, "upper_mark_eV": -9.9}, "Te 5p": {"electrons_per_atom": 5.4, "centre_eV": -1.69, "lower_mark_eV": -3.1, "upper_mark_eV": -0.7}, "S 3p": {"electrons_per_atom": 5.4, "centre_eV": -2.65, "lower_mark_eV": -3.5, "upper_mark_eV": -1.7}}, "shares_within_0.3_eV_of_the_valence_band_top_percent": {"Te 5p": 80, "Ca 3d": 12, "S 3p": 7, "the rest": 1}, "shares_within_0.3_eV_of_the_conduction_band_bottom_percent": {"Ca 3d": 90, "Te 5p": 1, "S 3p": 1, "the rest": 8}, "shares_of_the_highest_filled_state_percent": {"Te 5p": 82, "S 3p": 11, "Ca 3d": 7, "the rest": 1}, "shares_of_the_lowest_empty_state_percent": {"Ca 3d": 93, "the rest": 7}}, "structure": {"cell": {"a": 4.237, "c": 20.943}, "sites": [["Ca", "6c", 0, 0, 0.2416], ["Te", "3a", 0, 0, 0], ["S", "3b", 0, 0, 0.5]], "relaxed_in": "r²SCAN+rVV10", "starting_structure": "a calculated one from the Alexandria database"}, "ground_state": {"method": "r²SCAN+rVV10", "program": "our DFT code", "energy_above_hull_meV_per_atom": 52, "magnetic_order": "none"}, "run_times": {"this_property": ["Our DFT code, r²SCAN+rVV10 single point with density of states, 2 runs (4 atoms, 7×7×7 k-mesh, 15×15×15 k-mesh for the density of states): 8 to 9 s each on 16 vCPUs (AMD EPYC).", "Of these, the runs added for the analysis of the shells (methods run: r²SCAN+rVV10) used 2.1 vCPU-minutes.", "Of these, the runs added for the analysis of the band edges (methods run: r²SCAN+rVV10) used 2.4 vCPU-minutes.", "A calculation may also rest on runs that weren't added for it."]}}